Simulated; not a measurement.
{"formula": "AgSbSe2F6", "space_group": "C2/c", "property": "infrared spectrum", "method": {"name": "r²SCAN, from the harmonic vibrations at Γ and the Born charges", "program": "dft", "known_error": "In our tests of r²SCAN on 200 measured infrared and Raman lines of 41 crystals, half of the frequencies were within 1.6% and nine in ten within 7%, soft ones worst, but no intensity was compared with a measurement."}, "notes": ["By symmetry, the optical modes are 40Ag + 44Bg, seen in Raman spectra alone; and 45Au + 48Bu, seen in infrared spectra alone.", "Only a few kinds of bond are examined in naming a mode's motion, so it may also stretch others.", "The lines are at their harmonic, transverse frequencies. Stability away from Γ wasn't calculated. Intensities are areas, averaged over directions and for a mole of the formula as it's written. A relative one has the largest as 100, and is null where symmetry forbids the line. Brackets give the direction of the field that is absorbed. Only the main shares of the kinetic energy are given.", "The values leave out spin–orbit coupling.", "The remaining notes are on the crystal's structure and ground state.", "r²SCAN puts Cu's and Ag's filled d levels too high, so such a compound's gap is typically 1 to 2 eV too narrow, and can close."], "caution": "Some of these results are doubtful; see the notes after them.", "values": {"infrared_active_lines": 93, "strongest_line_cm-1": 621, "its_intensity_km_per_mol": 214, "total_intensity_km_per_mol": 1700, "highest_polar_longitudinal_frequency_cm-1": 675, "lines": [{"frequency_cm-1": 18, "symmetry": "Bu (⊥ b)", "relative_intensity": 0, "raman_active": false, "kinetic_energy": "Se 31%, F 31%, Ag 22%"}, {"frequency_cm-1": 18, "symmetry": "Bg", "relative_intensity": null, "raman_active": true, "kinetic_energy": "Ag 65%, Se 18%, F 16%"}, {"frequency_cm-1": 20, "symmetry": "Ag", "relative_intensity": null, "raman_active": true, "kinetic_energy": "Ag 58%, Se 31%"}, {"frequency_cm-1": 21, "symmetry": "Bg", "relative_intensity": null, "raman_active": true, "kinetic_energy": "F 58%, Ag 30%", "motion": "turns SbF₆ groups"}, {"frequency_cm-1": 22, "symmetry": "Au (∥ b)", "relative_intensity": 0, "raman_active": false, "kinetic_energy": "Ag 33%, Se 25%, Sb 23%"}, {"frequency_cm-1": 24, "symmetry": "Bu (⊥ b)", "relative_intensity": 0, "raman_active": false, "kinetic_energy": "Se 38%, Ag 36%, F 15%"}, {"frequency_cm-1": 26, "symmetry": "Bg", "relative_intensity": null, "raman_active": true, "kinetic_energy": "Se 44%, F 41%"}, {"frequency_cm-1": 26, "symmetry": "Bu (⊥ b)", "relative_intensity": 2, "raman_active": false, "kinetic_energy": "Ag 68%", "motion": "stretches Ag–Se"}, {"frequency_cm-1": 28, "symmetry": "Ag", "relative_intensity": null, "raman_active": true, "kinetic_energy": "F 65%, Se 27%", "motion": "turns SbF₆ groups"}, {"frequency_cm-1": 31, "symmetry": "Au (∥ b)", "relative_intensity": 1, "raman_active": false, "kinetic_energy": "Ag 43%, Sb 22%, F 22%"}, {"frequency_cm-1": 33, "symmetry": "Bu (⊥ b)", "relative_intensity": 0, "raman_active": false, "kinetic_energy": "F 79%", "motion": "turns SbF₆ groups"}, {"frequency_cm-1": 33, "symmetry": "Bg", "relative_intensity": null, "raman_active": true, "kinetic_energy": "F 75%", "motion": "turns SbF₆ groups"}, {"frequency_cm-1": 34, "symmetry": "Au (∥ b)", "relative_intensity": 0, "raman_active": false, "kinetic_energy": "Se 71%, Ag 15%", "motion": "shifts Se₆ groups"}, {"frequency_cm-1": 34, "symmetry": "Ag", "relative_intensity": null, "raman_active": true, "kinetic_energy": "F 47%, Sb 24%"}, {"frequency_cm-1": 36, "symmetry": "Bu (⊥ b)", "relative_intensity": 0, "raman_active": false, "kinetic_energy": "Se 39%, Ag 21%, Sb 21%"}, {"frequency_cm-1": 37, "symmetry": "Au (∥ b)", "relative_intensity": 0, "raman_active": false, "kinetic_energy": "Ag 35%, F 30%, Sb 29%", "motion": "shifts SbF₆ groups"}, {"frequency_cm-1": 38, "symmetry": "Bg", "relative_intensity": null, "raman_active": true, "kinetic_energy": "F 62%, Ag 19%, Se 15%", "motion": "turns SbF₆ groups"}, {"frequency_cm-1": 38, "symmetry": "Bu (⊥ b)", "relative_intensity": 0, "raman_active": false, "kinetic_energy": "Ag 41%, Sb 28%, F 23%"}, {"frequency_cm-1": 40, "symmetry": "Ag", "relative_intensity": null, "raman_active": true, "kinetic_energy": "F 69%, Ag 24%", "motion": "turns SbF₆ groups"}, {"frequency_cm-1": 43, "symmetry": "Au (∥ b)", "relative_intensity": 0, "raman_active": false, "kinetic_energy": "Sb 41%, F 38%", "motion": "shifts SbF₆ groups"}, {"frequency_cm-1": 43, "symmetry": "Bu (⊥ b)", "relative_intensity": 1, "raman_active": false, "kinetic_energy": "F 37%, Sb 32%, Se 24%", "motion": "shifts SbF₆ groups"}, {"frequency_cm-1": 45, "symmetry": "Ag", "relative_intensity": null, "raman_active": true, "kinetic_energy": "Se 49%, F 30%, Ag 20%"}, {"frequency_cm-1": 46, "symmetry": "Au (∥ b)", "relative_intensity": 0, "raman_active": false, "kinetic_energy": "Sb 32%, F 32%, Ag 23%", "motion": "shifts SbF₆ groups"}, {"frequency_cm-1": 48, "symmetry": "Au (∥ b)", "relative_intensity": 0, "raman_active": false, "kinetic_energy": "F 37%, Sb 35%, Se 16%", "motion": "shifts SbF₆ groups"}, {"frequency_cm-1": 49, "symmetry": "Bg", "relative_intensity": null, "raman_active": true, "kinetic_energy": "F 51%, Ag 25%, Se 18%"}, {"frequency_cm-1": 50, "symmetry": "Bg", "relative_intensity": null, "raman_active": true, "kinetic_energy": "F 58%, Se 23%, Ag 18%", "motion": "turns SbF₆ groups"}, {"frequency_cm-1": 51, "symmetry": "Au (∥ b)", "relative_intensity": 2, "raman_active": false, "kinetic_energy": "F 36%, Sb 35%, Ag 16%", "motion": "shifts SbF₆ groups"}, {"frequency_cm-1": 52, "symmetry": "Bg", "relative_intensity": null, "raman_active": true, "kinetic_energy": "Se 43%, Ag 29%, F 21%"}, {"frequency_cm-1": 53, "symmetry": "Ag", "relative_intensity": null, "raman_active": true, "kinetic_energy": "F 46%, Ag 32%, Se 22%"}, {"frequency_cm-1": 53, "symmetry": "Bu (⊥ b)", "relative_intensity": 0, "raman_active": false, "kinetic_energy": "F 47%, Sb 44%", "motion": "shifts SbF₆ groups"}, {"frequency_cm-1": 54, "symmetry": "Ag", "relative_intensity": null, "raman_active": true, "kinetic_energy": "Se 61%, F 26%", "motion": "turns Se₆ groups"}, {"frequency_cm-1": 55, "symmetry": "Ag", "relative_intensity": null, "raman_active": true, "kinetic_energy": "Ag 43%, F 41%, Se 15%"}, {"frequency_cm-1": 57, "symmetry": "Bg", "relative_intensity": null, "raman_active": true, "kinetic_energy": "Se 50%, Ag 30%", "motion": "stretches Ag–Se"}, {"frequency_cm-1": 58, "symmetry": "Bu (⊥ b)", "relative_intensity": 1, "raman_active": false, "kinetic_energy": "Se 33%, Sb 32%, F 31%", "motion": "shifts SbF₆ groups"}, {"frequency_cm-1": 60, "symmetry": "Bu (⊥ b)", "relative_intensity": 0, "raman_active": false, "kinetic_energy": "F 51%, Sb 44%", "motion": "shifts SbF₆ groups"}, {"frequency_cm-1": 61, "symmetry": "Bg", "relative_intensity": null, "raman_active": true, "kinetic_energy": "F 85%", "motion": "turns SbF₆ groups"}, {"frequency_cm-1": 61, "symmetry": "Ag", "relative_intensity": null, "raman_active": true, "kinetic_energy": "Se 61%, F 23%", "motion": "turns Se₆ groups"}, {"frequency_cm-1": 63, "symmetry": "Au (∥ b)", "relative_intensity": 1, "raman_active": false, "kinetic_energy": "F 29%, Ag 29%, Sb 28%"}, {"frequency_cm-1": 64, "symmetry": "Bg", "relative_intensity": null, "raman_active": true, "kinetic_energy": "F 71%", "motion": "turns SbF₆ groups"}, {"frequency_cm-1": 65, "symmetry": "Ag", "relative_intensity": null, "raman_active": true, "kinetic_energy": "F 75%", "motion": "turns SbF₆ groups"}, {"frequency_cm-1": 67, "symmetry": "Bu (⊥ b)", "relative_intensity": 0, "raman_active": false, "kinetic_energy": "F 82%", "motion": "turns SbF₆ groups"}, {"frequency_cm-1": 68, "symmetry": "Bg", "relative_intensity": null, "raman_active": true, "kinetic_energy": "F 67%, Se 25%", "motion": "turns SbF₆ groups"}, {"frequency_cm-1": 70, "symmetry": "Bg", "relative_intensity": null, "raman_active": true, "kinetic_energy": "F 67%, Sb 19%"}, {"frequency_cm-1": 70, "symmetry": "Au (∥ b)", "relative_intensity": 0, "raman_active": false, "kinetic_energy": "Se 85%", "motion": "shifts Se₆ groups"}, {"frequency_cm-1": 77, "symmetry": "Ag", "relative_intensity": null, "raman_active": true, "kinetic_energy": "F 91%", "motion": "turns SbF₆ groups"}, {"frequency_cm-1": 82, "symmetry": "Bg", "relative_intensity": null, "raman_active": true, "kinetic_energy": "F 89%", "motion": "turns SbF₆ groups"}, {"frequency_cm-1": 83, "symmetry": "Bu (⊥ b)", "relative_intensity": 1, "raman_active": false, "kinetic_energy": "Sb 46%, F 43%", "motion": "shifts SbF₆ groups"}, {"frequency_cm-1": 84, "symmetry": "Au (∥ b)", "relative_intensity": 2, "raman_active": false, "kinetic_energy": "F 51%, Sb 25%, Ag 21%"}, {"frequency_cm-1": 87, "symmetry": "Au (∥ b)", "relative_intensity": 0, "raman_active": false, "kinetic_energy": "Ag 46%, F 29%, Sb 24%"}, {"frequency_cm-1": 90, "symmetry": "Ag", "relative_intensity": null, "raman_active": true, "kinetic_energy": "Ag 61%, F 39%"}, {"frequency_cm-1": 90, "symmetry": "Bu (⊥ b)", "relative_intensity": 4, "raman_active": false, "kinetic_energy": "Ag 48%, F 29%, Sb 22%"}, {"frequency_cm-1": 93, "symmetry": "Ag", "relative_intensity": null, "raman_active": true, "kinetic_energy": "Ag 54%, F 45%"}, {"frequency_cm-1": 94, "symmetry": "Bu (⊥ b)", "relative_intensity": 6, "raman_active": false, "kinetic_energy": "Se 59%, Ag 31%"}, {"frequency_cm-1": 96, "symmetry": "Bu (⊥ b)", "relative_intensity": 7, "raman_active": false, "kinetic_energy": "Ag 40%, F 27%, Sb 19%"}, {"frequency_cm-1": 96, "symmetry": "Bg", "relative_intensity": null, "raman_active": true, "kinetic_energy": "F 39%, Ag 34%, Sb 24%"}, {"frequency_cm-1": 96, "symmetry": "Au (∥ b)", "relative_intensity": 4, "raman_active": false, "kinetic_energy": "F 41%, Ag 36%"}, {"frequency_cm-1": 100, "symmetry": "Bg", "relative_intensity": null, "raman_active": true, "kinetic_energy": "Ag 54%, F 26%"}, {"frequency_cm-1": 100, "symmetry": "Bu (⊥ b)", "relative_intensity": 0, "raman_active": false, "kinetic_energy": "Se 81%", "motion": "bends Se₆ groups"}, {"frequency_cm-1": 103, "symmetry": "Au (∥ b)", "relative_intensity": 2, "raman_active": false, "kinetic_energy": "Se 90%", "motion": "bends Se₆ groups"}, {"frequency_cm-1": 105, "symmetry": "Bg", "relative_intensity": null, "raman_active": true, "kinetic_energy": "Ag 64%, Se 26%", "motion": "stretches Ag–Se"}, {"frequency_cm-1": 105, "symmetry": "Bu (⊥ b)", "relative_intensity": 6, "raman_active": false, "kinetic_energy": "Ag 53%, F 26%, Sb 17%"}, {"frequency_cm-1": 106, "symmetry": "Ag", "relative_intensity": null, "raman_active": true, "kinetic_energy": "F 90%", "motion": "turns SbF₆ groups"}, {"frequency_cm-1": 109, "symmetry": "Au (∥ b)", "relative_intensity": 0, "raman_active": false, "kinetic_energy": "Se 98%", "motion": "bends Se₆ groups"}, {"frequency_cm-1": 112, "symmetry": "Ag", "relative_intensity": null, "raman_active": true, "kinetic_energy": "Se 97%", "motion": "bends Se₆ groups"}, {"frequency_cm-1": 113, "symmetry": "Bg", "relative_intensity": null, "raman_active": true, "kinetic_energy": "Se 89%", "motion": "bends Se₆ groups"}, {"frequency_cm-1": 114, "symmetry": "Au (∥ b)", "relative_intensity": 0, "raman_active": false, "kinetic_energy": "F 50%, Ag 42%"}, {"frequency_cm-1": 116, "symmetry": "Ag", "relative_intensity": null, "raman_active": true, "kinetic_energy": "Se 77%", "motion": "bends Se₆ groups"}, {"frequency_cm-1": 117, "symmetry": "Bg", "relative_intensity": null, "raman_active": true, "kinetic_energy": "Se 89%", "motion": "bends Se₆ groups"}, {"frequency_cm-1": 120, "symmetry": "Ag", "relative_intensity": null, "raman_active": true, "kinetic_energy": "F 42%, Ag 38%, Se 20%"}, {"frequency_cm-1": 127, "symmetry": "Bu (⊥ b)", "relative_intensity": 2, "raman_active": false, "kinetic_energy": "Se 59%, Ag 40%", "motion": "stretches Ag–Se"}, {"frequency_cm-1": 132, "symmetry": "Bg", "relative_intensity": null, "raman_active": true, "kinetic_energy": "Ag 49%, F 48%"}, {"frequency_cm-1": 158, "symmetry": "Ag", "relative_intensity": null, "raman_active": true, "kinetic_energy": "Se 99%", "motion": "bends Se₆ groups"}, {"frequency_cm-1": 162, "symmetry": "Bg", "relative_intensity": null, "raman_active": true, "kinetic_energy": "Se 89%", "motion": "bends Se₆ groups"}, {"frequency_cm-1": 163, "symmetry": "Bu (⊥ b)", "relative_intensity": 0, "raman_active": false, "kinetic_energy": "F 99%", "motion": "bends SbF₆ groups"}, {"frequency_cm-1": 163, "symmetry": "Au (∥ b)", "relative_intensity": 0, "raman_active": false, "kinetic_energy": "F 97%", "motion": "bends SbF₆ groups"}, {"frequency_cm-1": 165, "symmetry": "Au (∥ b)", "relative_intensity": 0, "raman_active": false, "kinetic_energy": "F 99%", "motion": "bends SbF₆ groups"}, {"frequency_cm-1": 167, "symmetry": "Ag", "relative_intensity": null, "raman_active": true, "kinetic_energy": "F 98%", "motion": "bends SbF₆ groups"}, {"frequency_cm-1": 168, "symmetry": "Bu (⊥ b)", "relative_intensity": 0, "raman_active": false, "kinetic_energy": "F 99%", "motion": "bends SbF₆ groups"}, {"frequency_cm-1": 171, "symmetry": "Au (∥ b)", "relative_intensity": 0, "raman_active": false, "kinetic_energy": "F 91%", "motion": "bends SbF₆ groups"}, {"frequency_cm-1": 172, "symmetry": "Bu (⊥ b)", "relative_intensity": 0, "raman_active": false, "kinetic_energy": "F 96%", "motion": "bends SbF₆ groups"}, {"frequency_cm-1": 174, "symmetry": "Au (∥ b)", "relative_intensity": 0, "raman_active": false, "kinetic_energy": "F 97%", "motion": "bends SbF₆ groups"}, {"frequency_cm-1": 175, "symmetry": "Bu (⊥ b)", "relative_intensity": 0, "raman_active": false, "kinetic_energy": "F 94%", "motion": "bends SbF₆ groups"}, {"frequency_cm-1": 175, "symmetry": "Bg", "relative_intensity": null, "raman_active": true, "kinetic_energy": "F 98%", "motion": "bends SbF₆ groups"}, {"frequency_cm-1": 178, "symmetry": "Au (∥ b)", "relative_intensity": 0, "raman_active": false, "kinetic_energy": "F 52%, Se 47%"}, {"frequency_cm-1": 178, "symmetry": "Bu (⊥ b)", "relative_intensity": 1, "raman_active": false, "kinetic_energy": "Se 69%, F 30%", "motion": "bends Se₆ groups"}, {"frequency_cm-1": 179, "symmetry": "Bu (⊥ b)", "relative_intensity": 0, "raman_active": false, "kinetic_energy": "F 80%, Se 19%", "motion": "bends SbF₆ groups"}, {"frequency_cm-1": 179, "symmetry": "Au (∥ b)", "relative_intensity": 0, "raman_active": false, "kinetic_energy": "F 57%, Se 42%", "motion": "bends SbF₆ groups"}, {"frequency_cm-1": 181, "symmetry": "Bu (⊥ b)", "relative_intensity": 0, "raman_active": false, "kinetic_energy": "F 98%", "motion": "bends SbF₆ groups"}, {"frequency_cm-1": 182, "symmetry": "Au (∥ b)", "relative_intensity": 0, "raman_active": false, "kinetic_energy": "F 97%", "motion": "bends SbF₆ groups"}, {"frequency_cm-1": 186, "symmetry": "Bu (⊥ b)", "relative_intensity": 3, "raman_active": false, "kinetic_energy": "F 94%", "motion": "bends SbF₆ groups"}, {"frequency_cm-1": 190, "symmetry": "Bu (⊥ b)", "relative_intensity": 0, "raman_active": false, "kinetic_energy": "F 96%", "motion": "bends SbF₆ groups"}, {"frequency_cm-1": 191, "symmetry": "Au (∥ b)", "relative_intensity": 0, "raman_active": false, "kinetic_energy": "F 95%", "motion": "bends SbF₆ groups"}, {"frequency_cm-1": 195, "symmetry": "Bg", "relative_intensity": null, "raman_active": true, "kinetic_energy": "F 97%", "motion": "bends SbF₆ groups"}, {"frequency_cm-1": 211, "symmetry": "Bu (⊥ b)", "relative_intensity": 0, "raman_active": false, "kinetic_energy": "Se 97%", "motion": "stretches Se–Se antisymmetrically"}, {"frequency_cm-1": 212, "symmetry": "Au (∥ b)", "relative_intensity": 0, "raman_active": false, "kinetic_energy": "Se 98%", "motion": "stretches Se–Se antisymmetrically"}, {"frequency_cm-1": 253, "symmetry": "Ag", "relative_intensity": null, "raman_active": true, "kinetic_energy": "Se 68%, F 26%", "motion": "stretches Se–Se"}, {"frequency_cm-1": 254, "symmetry": "Bg", "relative_intensity": null, "raman_active": true, "kinetic_energy": "Se 67%, F 33%", "motion": "stretches Se–Se"}, {"frequency_cm-1": 255, "symmetry": "Ag", "relative_intensity": null, "raman_active": true, "kinetic_energy": "Se 78%, F 19%", "motion": "stretches Se–Se"}, {"frequency_cm-1": 256, "symmetry": "Bg", "relative_intensity": null, "raman_active": true, "kinetic_energy": "F 74%, Se 24%", "motion": "bends SbF₆ groups"}, {"frequency_cm-1": 256, "symmetry": "Ag", "relative_intensity": null, "raman_active": true, "kinetic_energy": "F 90%", "motion": "bends SbF₆ groups"}, {"frequency_cm-1": 257, "symmetry": "Au (∥ b)", "relative_intensity": 23, "raman_active": false, "kinetic_energy": "F 70%, Sb 24%", "motion": "bends SbF₆ groups"}, {"frequency_cm-1": 257, "symmetry": "Bu (⊥ b)", "relative_intensity": 10, "raman_active": false, "kinetic_energy": "F 65%, Sb 19%, Se 17%", "motion": "bends SbF₆ groups"}, {"frequency_cm-1": 257, "symmetry": "Bg", "relative_intensity": null, "raman_active": true, "kinetic_energy": "Se 83%, F 16%", "motion": "stretches Se–Se"}, {"frequency_cm-1": 257, "symmetry": "Bu (⊥ b)", "relative_intensity": 2, "raman_active": false, "kinetic_energy": "F 90%", "motion": "bends SbF₆ groups"}, {"frequency_cm-1": 258, "symmetry": "Ag", "relative_intensity": null, "raman_active": true, "kinetic_energy": "F 76%, Se 22%", "motion": "bends SbF₆ groups"}, {"frequency_cm-1": 259, "symmetry": "Bg", "relative_intensity": null, "raman_active": true, "kinetic_energy": "F 85%", "motion": "bends SbF₆ groups"}, {"frequency_cm-1": 261, "symmetry": "Au (∥ b)", "relative_intensity": 8, "raman_active": false, "kinetic_energy": "Se 52%, F 34%"}, {"frequency_cm-1": 261, "symmetry": "Bg", "relative_intensity": null, "raman_active": true, "kinetic_energy": "F 93%", "motion": "bends SbF₆ groups"}, {"frequency_cm-1": 261, "symmetry": "Bu (⊥ b)", "relative_intensity": 0, "raman_active": false, "kinetic_energy": "Se 51%, F 40%"}, {"frequency_cm-1": 262, "symmetry": "Au (∥ b)", "relative_intensity": 10, "raman_active": false, "kinetic_energy": "Se 46%, F 38%, Sb 15%"}, {"frequency_cm-1": 263, "symmetry": "Bu (⊥ b)", "relative_intensity": 29, "raman_active": false, "kinetic_energy": "F 58%, Sb 24%, Se 17%", "motion": "bends SbF₆ groups"}, {"frequency_cm-1": 263, "symmetry": "Au (∥ b)", "relative_intensity": 0, "raman_active": false, "kinetic_energy": "F 74%", "motion": "bends SbF₆ groups"}, {"frequency_cm-1": 263, "symmetry": "Ag", "relative_intensity": null, "raman_active": true, "kinetic_energy": "F 98%", "motion": "bends SbF₆ groups"}, {"frequency_cm-1": 264, "symmetry": "Bu (⊥ b)", "relative_intensity": 7, "raman_active": false, "kinetic_energy": "F 44%, Se 42%", "motion": "bends SbF₆ groups"}, {"frequency_cm-1": 264, "symmetry": "Bg", "relative_intensity": null, "raman_active": true, "kinetic_energy": "F 86%", "motion": "bends SbF₆ groups"}, {"frequency_cm-1": 264, "symmetry": "Au (∥ b)", "relative_intensity": 13, "raman_active": false, "kinetic_energy": "F 77%, Sb 22%", "motion": "bends SbF₆ groups"}, {"frequency_cm-1": 265, "symmetry": "Bu (⊥ b)", "relative_intensity": 33, "raman_active": false, "kinetic_energy": "F 70%, Sb 21%", "motion": "bends SbF₆ groups"}, {"frequency_cm-1": 265, "symmetry": "Bg", "relative_intensity": null, "raman_active": true, "kinetic_energy": "F 91%", "motion": "bends SbF₆ groups"}, {"frequency_cm-1": 265, "symmetry": "Ag", "relative_intensity": null, "raman_active": true, "kinetic_energy": "F 71%, Se 19%", "motion": "bends SbF₆ groups"}, {"frequency_cm-1": 266, "symmetry": "Au (∥ b)", "relative_intensity": 1, "raman_active": false, "kinetic_energy": "Se 79%, F 16%", "motion": "stretches Se–Se"}, {"frequency_cm-1": 267, "symmetry": "Bg", "relative_intensity": null, "raman_active": true, "kinetic_energy": "F 93%", "motion": "bends SbF₆ groups"}, {"frequency_cm-1": 268, "symmetry": "Bu (⊥ b)", "relative_intensity": 10, "raman_active": false, "kinetic_energy": "Se 49%, F 42%"}, {"frequency_cm-1": 270, "symmetry": "Ag", "relative_intensity": null, "raman_active": true, "kinetic_energy": "F 50%, Se 48%"}, {"frequency_cm-1": 271, "symmetry": "Bg", "relative_intensity": null, "raman_active": true, "kinetic_energy": "Se 63%, F 37%", "motion": "stretches Se–Se symmetrically"}, {"frequency_cm-1": 271, "symmetry": "Bu (⊥ b)", "relative_intensity": 21, "raman_active": false, "kinetic_energy": "F 75%, Sb 21%", "motion": "bends SbF₆ groups"}, {"frequency_cm-1": 271, "symmetry": "Ag", "relative_intensity": null, "raman_active": true, "kinetic_energy": "F 50%, Se 48%"}, {"frequency_cm-1": 272, "symmetry": "Bg", "relative_intensity": null, "raman_active": true, "kinetic_energy": "F 88%", "motion": "bends SbF₆ groups"}, {"frequency_cm-1": 274, "symmetry": "Au (∥ b)", "relative_intensity": 13, "raman_active": false, "kinetic_energy": "F 75%, Sb 23%", "motion": "bends SbF₆ groups"}, {"frequency_cm-1": 275, "symmetry": "Ag", "relative_intensity": null, "raman_active": true, "kinetic_energy": "F 95%", "motion": "bends SbF₆ groups"}, {"frequency_cm-1": 276, "symmetry": "Bu (⊥ b)", "relative_intensity": 9, "raman_active": false, "kinetic_energy": "F 70%, Sb 21%", "motion": "bends SbF₆ groups"}, {"frequency_cm-1": 276, "symmetry": "Ag", "relative_intensity": null, "raman_active": true, "kinetic_energy": "F 97%", "motion": "bends SbF₆ groups"}, {"frequency_cm-1": 276, "symmetry": "Bg", "relative_intensity": null, "raman_active": true, "kinetic_energy": "F 82%", "motion": "bends SbF₆ groups"}, {"frequency_cm-1": 277, "symmetry": "Bg", "relative_intensity": null, "raman_active": true, "kinetic_energy": "F 93%", "motion": "bends SbF₆ groups"}, {"frequency_cm-1": 278, "symmetry": "Au (∥ b)", "relative_intensity": 0, "raman_active": false, "kinetic_energy": "F 75%, Sb 24%", "motion": "bends SbF₆ groups"}, {"frequency_cm-1": 279, "symmetry": "Bu (⊥ b)", "relative_intensity": 5, "raman_active": false, "kinetic_energy": "F 76%, Sb 23%", "motion": "bends SbF₆ groups"}, {"frequency_cm-1": 281, "symmetry": "Ag", "relative_intensity": null, "raman_active": true, "kinetic_energy": "F 98%", "motion": "bends SbF₆ groups"}, {"frequency_cm-1": 281, "symmetry": "Bu (⊥ b)", "relative_intensity": 5, "raman_active": false, "kinetic_energy": "F 72%, Sb 25%", "motion": "bends SbF₆ groups"}, {"frequency_cm-1": 284, "symmetry": "Au (∥ b)", "relative_intensity": 0, "raman_active": false, "kinetic_energy": "F 75%, Sb 23%", "motion": "bends SbF₆ groups"}, {"frequency_cm-1": 286, "symmetry": "Au (∥ b)", "relative_intensity": 0, "raman_active": false, "kinetic_energy": "F 75%, Sb 23%", "motion": "bends SbF₆ groups"}, {"frequency_cm-1": 292, "symmetry": "Bg", "relative_intensity": null, "raman_active": true, "kinetic_energy": "F 76%, Sb 21%", "motion": "bends SbF₆ groups"}, {"frequency_cm-1": 295, "symmetry": "Bu (⊥ b)", "relative_intensity": 0, "raman_active": false, "kinetic_energy": "F 78%, Sb 21%", "motion": "bends SbF₆ groups"}, {"frequency_cm-1": 539, "symmetry": "Bg", "relative_intensity": null, "raman_active": true, "kinetic_energy": "F 100%", "motion": "stretches Sb–F antisymmetrically"}, {"frequency_cm-1": 539, "symmetry": "Ag", "relative_intensity": null, "raman_active": true, "kinetic_energy": "F 100%", "motion": "stretches Sb–F antisymmetrically"}, {"frequency_cm-1": 549, "symmetry": "Ag", "relative_intensity": null, "raman_active": true, "kinetic_energy": "F 100%", "motion": "stretches Sb–F antisymmetrically"}, {"frequency_cm-1": 552, "symmetry": "Ag", "relative_intensity": null, "raman_active": true, "kinetic_energy": "F 100%", "motion": "stretches Sb–F antisymmetrically"}, {"frequency_cm-1": 552, "symmetry": "Au (∥ b)", "relative_intensity": 0, "raman_active": false, "kinetic_energy": "F 100%", "motion": "stretches Sb–F antisymmetrically"}, {"frequency_cm-1": 555, "symmetry": "Bg", "relative_intensity": null, "raman_active": true, "kinetic_energy": "F 100%", "motion": "stretches Sb–F antisymmetrically"}, {"frequency_cm-1": 555, "symmetry": "Ag", "relative_intensity": null, "raman_active": true, "kinetic_energy": "F 100%", "motion": "stretches Sb–F antisymmetrically"}, {"frequency_cm-1": 558, "symmetry": "Ag", "relative_intensity": null, "raman_active": true, "kinetic_energy": "F 100%", "motion": "stretches Sb–F antisymmetrically"}, {"frequency_cm-1": 561, "symmetry": "Bg", "relative_intensity": null, "raman_active": true, "kinetic_energy": "F 100%", "motion": "stretches Sb–F antisymmetrically"}, {"frequency_cm-1": 566, "symmetry": "Au (∥ b)", "relative_intensity": 0, "raman_active": false, "kinetic_energy": "F 99%", "motion": "stretches Sb–F antisymmetrically"}, {"frequency_cm-1": 569, "symmetry": "Bg", "relative_intensity": null, "raman_active": true, "kinetic_energy": "F 100%", "motion": "stretches Sb–F antisymmetrically"}, {"frequency_cm-1": 576, "symmetry": "Ag", "relative_intensity": null, "raman_active": true, "kinetic_energy": "F 100%", "motion": "stretches Sb–F antisymmetrically"}, {"frequency_cm-1": 611, "symmetry": "Au (∥ b)", "relative_intensity": 5, "raman_active": false, "kinetic_energy": "F 79%, Sb 21%", "motion": "stretches Sb–F antisymmetrically"}, {"frequency_cm-1": 612, "symmetry": "Bu (⊥ b)", "relative_intensity": 8, "raman_active": false, "kinetic_energy": "F 79%, Sb 21%", "motion": "stretches Sb–F antisymmetrically"}, {"frequency_cm-1": 615, "symmetry": "Bu (⊥ b)", "relative_intensity": 33, "raman_active": false, "kinetic_energy": "F 79%, Sb 21%", "motion": "stretches Sb–F antisymmetrically"}, {"frequency_cm-1": 615, "symmetry": "Ag", "relative_intensity": null, "raman_active": true, "kinetic_energy": "F 100%", "motion": "stretches Sb–F symmetrically"}, {"frequency_cm-1": 615, "symmetry": "Bg", "relative_intensity": null, "raman_active": true, "kinetic_energy": "F 100%", "motion": "stretches Sb–F symmetrically"}, {"frequency_cm-1": 617, "symmetry": "Au (∥ b)", "relative_intensity": 0, "raman_active": false, "kinetic_energy": "F 99%", "motion": "stretches Sb–F symmetrically"}, {"frequency_cm-1": 619, "symmetry": "Ag", "relative_intensity": null, "raman_active": true, "kinetic_energy": "F 100%", "motion": "stretches Sb–F symmetrically"}, {"frequency_cm-1": 620, "symmetry": "Au (∥ b)", "relative_intensity": 33, "raman_active": false, "kinetic_energy": "F 79%, Sb 21%", "motion": "stretches Sb–F antisymmetrically"}, {"frequency_cm-1": 620, "symmetry": "Bg", "relative_intensity": null, "raman_active": true, "kinetic_energy": "F 100%", "motion": "stretches Sb–F symmetrically"}, {"frequency_cm-1": 620, "symmetry": "Ag", "relative_intensity": null, "raman_active": true, "kinetic_energy": "F 100%", "motion": "stretches Sb–F symmetrically"}, {"frequency_cm-1": 621, "symmetry": "Bu (⊥ b)", "relative_intensity": 100, "raman_active": false, "kinetic_energy": "F 79%, Sb 21%", "motion": "stretches Sb–F antisymmetrically"}, {"frequency_cm-1": 624, "symmetry": "Bg", "relative_intensity": null, "raman_active": true, "kinetic_energy": "F 79%, Sb 21%", "motion": "stretches Sb–F antisymmetrically"}, {"frequency_cm-1": 624, "symmetry": "Bu (⊥ b)", "relative_intensity": 98, "raman_active": false, "kinetic_energy": "F 79%, Sb 21%", "motion": "stretches Sb–F antisymmetrically"}, {"frequency_cm-1": 625, "symmetry": "Au (∥ b)", "relative_intensity": 30, "raman_active": false, "kinetic_energy": "F 78%, Sb 22%", "motion": "stretches Sb–F antisymmetrically"}, {"frequency_cm-1": 625, "symmetry": "Bu (⊥ b)", "relative_intensity": 26, "raman_active": false, "kinetic_energy": "F 78%, Sb 22%", "motion": "stretches Sb–F antisymmetrically"}, {"frequency_cm-1": 636, "symmetry": "Ag", "relative_intensity": null, "raman_active": true, "kinetic_energy": "F 78%, Sb 22%", "motion": "stretches Sb–F antisymmetrically"}, {"frequency_cm-1": 637, "symmetry": "Au (∥ b)", "relative_intensity": 13, "raman_active": false, "kinetic_energy": "F 78%, Sb 22%", "motion": "stretches Sb–F antisymmetrically"}, {"frequency_cm-1": 639, "symmetry": "Au (∥ b)", "relative_intensity": 84, "raman_active": false, "kinetic_energy": "F 78%, Sb 22%", "motion": "stretches Sb–F antisymmetrically"}, {"frequency_cm-1": 645, "symmetry": "Bu (⊥ b)", "relative_intensity": 5, "raman_active": false, "kinetic_energy": "F 78%, Sb 22%", "motion": "stretches Sb–F antisymmetrically"}, {"frequency_cm-1": 648, "symmetry": "Bg", "relative_intensity": null, "raman_active": true, "kinetic_energy": "F 78%, Sb 22%", "motion": "stretches Sb–F antisymmetrically"}, {"frequency_cm-1": 650, "symmetry": "Au (∥ b)", "relative_intensity": 30, "raman_active": false, "kinetic_energy": "F 78%, Sb 22%", "motion": "stretches Sb–F antisymmetrically"}, {"frequency_cm-1": 654, "symmetry": "Bu (⊥ b)", "relative_intensity": 64, "raman_active": false, "kinetic_energy": "F 77%, Sb 23%", "motion": "stretches Sb–F antisymmetrically"}, {"frequency_cm-1": 656, "symmetry": "Au (∥ b)", "relative_intensity": 0, "raman_active": false, "kinetic_energy": "F 77%, Sb 23%", "motion": "stretches Sb–F antisymmetrically"}, {"frequency_cm-1": 665, "symmetry": "Bu (⊥ b)", "relative_intensity": 8, "raman_active": false, "kinetic_energy": "F 77%, Sb 23%", "motion": "stretches Sb–F antisymmetrically"}]}, "structure": {"cell": {"a": 21.846, "b": 10.665, "c": 10.721, "beta": 118.8}, "sites": [["Ag", "4e", 0, 0.026, 0.25], ["Ag", "8f", 0.1686, 0.4756, 0.6555], ["Sb", "4c", 0.25, 0.25, 0], ["Sb", "4d", 0.25, 0.25, 0.5], ["Sb", "4e", 0, 0.4749, 0.25], ["Se", "8f", 0.0461, 0.1727, 0.6067], ["Se", "8f", 0.0673, 0.1616, 0.0873], ["Se", "8f", 0.1045, 0.0285, 0.5332], ["F", "4e", 0, 0.2974, 0.25], ["F", "4e", 0, 0.6524, 0.25], ["F", "8f", 0.0519, 0.4764, 0.4518], ["F", "8f", 0.0846, 0.474, 0.2407], ["F", "8f", 0.1653, 0.2874, 0.5024], ["F", "8f", 0.1694, 0.1514, 0.8953], ["F", "8f", 0.1931, 0.3803, 0.0102], ["F", "8f", 0.2056, 0.1182, 0.3692], ["F", "8f", 0.2251, 0.3644, 0.3469], ["F", "8f", 0.2397, 0.3202, 0.8277]], "relaxed_in": "r²SCAN", "starting_structure": "a measured one from the Crystallography Open Database"}, "ground_state": {"method": "r²SCAN", "program": "dft", "energy_above_hull_meV_per_atom": 0, "magnetic_order": "none"}, "notes_on_the_results": {"notes": ["The second strongest line, at 624 cm⁻¹, is 98% as strong as the strongest, so a small error could make them change places.", "The Born charges, as means over directions and each element's atoms, are 1.30 for Ag, 4.57 for Sb, 0.15 for Se and −1.03 for F. A line's dipole needn't follow from the mean Born charges, since their principal values run from 0.45 to 1.77 for Ag, from 3.83 to 5.69 for Sb, from −0.20 to 0.45 for Se and from −2.03 to −0.52 for F.", "The lowest vibration at Γ, at 18 cm⁻¹, is too near zero to tell whether the crystal would distort."]}, "run_times": {"this_property": ["r²SCAN DFPT Γ-point phonons, permittivity and Born charges with their ground state (60 atoms, 16 k-points, further k-points of its own for the field's response): 26 min on 16 vCPUs (Intel Xeon)."]}}